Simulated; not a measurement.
{"formula": "Ca4Zn3", "space_group": "R-3m", "property": "plasma frequency and Fermi velocity", "method": {"name": "r²SCAN", "program": "The DFT code and BoltzTraP2 26.3.1", "known_error": "In our tests on 28 metals, its plasma frequencies missed the measured ones by 13% in the median and were mostly too high, most of all in the magnets Fe and FeSn, at 1.7 and 2.6 times the measured."}, "notes": ["BoltzTraP2 interpolated the bands from 826 irreducible k-points. The sums over the Fermi surface are at 300 K, without spin–orbit coupling. The plasma frequency is Drude's, unscreened. All electrons are taken to have one mean free path λ, which isn't calculated. Correlations that make electrons heavier are left out."], "values": {"plasma_frequency_eV": 2.88, "rms_fermi_velocity_1e5_m_per_s": 4.14, "resistivity_times_mean_free_path_1e-16_ohm_m2": 27.7, "lowest_plasma_frequency_eV": 2.77, "highest_plasma_frequency_eV": 3.11, "resistivity_times_mean_free_path_along_best_axis_1e-16_ohm_m2": 25.2, "resistivity_times_mean_free_path_along_worst_axis_1e-16_ohm_m2": 29.1}, "structure": {"cell": {"a": 5.185, "c": 25.032}, "sites": [["Ca", "6c", 0, 0, 0.1247], ["Ca", "6c", 0, 0, 0.3755], ["Zn", "3a", 0, 0, 0], ["Zn", "6c", 0, 0, 0.2525]], "relaxed_in": "r²SCAN", "starting_structure": "a calculated one from the Alexandria database"}, "ground_state": {"method": "r²SCAN", "program": "dft", "energy_above_hull_meV_per_atom": 57, "magnetic_order": "none"}, "notes_on_the_results": {"notes": ["The plasma frequency is 2.77 eV in the ab plane and 3.11 along c, with a root mean square of 2.88. On their own k-mesh, these sums have 0.51 states per eV and atom at the Fermi level.", "The resistivity times λ is 29.1 × 10⁻¹⁶ Ω m² in the ab plane and 25.2 along c, with a harmonic mean of 27.7."]}, "run_times": {"this_property": ["r²SCAN single point with band energies, 2 runs (7 atoms, 256 k-points): 15 s (bands at 48 k-points) and 17 s (bands at 132 k-points) on 4 vCPUs (AMD EPYC).", "r²SCAN single point with band energies, 5 runs (7 atoms, 256 k-points): from 10 s (bands at 290 k-points) to 14 s (bands at 826 k-points) on 16 vCPUs (AMD EPYC), summing to 60 s.", "BoltzTraP2, band interpolation and Boltzmann transport, 4 runs (7 atoms, 6 bands): from 3 s (48 irreducible k-points) to 7 s (826 irreducible k-points) on 4 vCPUs (Intel Xeon), summing to 17 s.", "Together these used 19 vCPU-minutes."]}}